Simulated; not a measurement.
{"formula": "SrNb3O7N", "space_group": "Cm", "property": "refractive index and optical absorption", "method": {"name": "r²SCAN by independent particles, moved to HSE06's gap, without excitons, local fields, phonons or spin–orbit coupling", "program": "dft", "known_error": "In our tests on 54 crystals with direct gaps over 1.2 eV, it missed the refractive index measured below the gap by 3% on average, while Abbe numbers were about a quarter too high, and absorption near the edge was often only half the measured."}, "notes": ["The onsets share the error of HSE06's gap. In our tests on 25 oxides of early transition metals to which it gave 2 to 4 eV, HSE06 missed the measured gap, mostly an edge of absorption, by 0.4 eV on average, and was usually too wide.", "Coordinates of k are in the reciprocal axes of the conventional cell.", "The remaining notes are on the crystal's structure and ground state.", "The gap in r²SCAN is typically 20 to 30% too narrow, by our tests."], "structure": {"cell": {"a": 20.502, "b": 3.795, "c": 8.864, "beta": 90.62}, "sites": [["Sr", "2a", 0, 0, 0], ["Sr", "2a", 0.0377, 0, 0.4945], ["Nb", "2a", 0.2525, 0, 0.9746], ["Nb", "2a", 0.3844, 0, 0.2905], ["Nb", "2a", 0.3932, 0, 0.6851], ["Nb", "2a", 0.6422, 0, 0.8094], ["Nb", "2a", 0.6436, 0, 0.1831], ["Nb", "2a", 0.7778, 0, 0.4981], ["O", "2a", 0.1708, 0, 0.16], ["O", "2a", 0.3107, 0, 0.4957], ["O", "2a", 0.3162, 0, 0.1519], ["O", "2a", 0.317, 0, 0.8349], ["O", "2a", 0.4443, 0, 0.5023], ["O", "2a", 0.4545, 0, 0.1692], ["O", "2a", 0.4561, 0, 0.8273], ["O", "2a", 0.5789, 0, 0.6641], ["O", "2a", 0.5818, 0, 0.3284], ["O", "2a", 0.7223, 0, 0.6509], ["O", "2a", 0.7247, 0, 0.3379], ["O", "2a", 0.7321, 0, 0.0078], ["O", "2a", 0.8698, 0, 0.6581], ["O", "2a", 0.8715, 0, 0.3429], ["N", "2a", 0.174, 0, 0.8381], ["N", "2a", 0.5917, 0, 0.9992]], "relaxed_in": "r²SCAN", "starting_structure": "a calculated one from the Alexandria database"}, "values": {"refractive_index_at_long_wavelengths": 2.2, "electronic_permittivity": 4.83, "refractive_index_at_589_nm": 2.29, "refractive_index_at_589_nm_by_polarisation": {"at 19° from a": 2.25, "along b": 2.29, "at 20° from c": 2.34}, "birefringence_at_long_wavelengths": 0.088, "birefringence_at_589_nm": 0.097, "abbe_number": 16, "onset_of_direct_absorption_at_1_per_μm_eV": 3.0, "onset_above_band_gap_eV": 0.26, "onset_of_direct_absorption_at_10_per_μm_eV": 3.58, "direct_absorption_at_589_nm_per_μm": 0, "efficiency_of_an_ideal_solar_cell_0.5_μm_thick_by_direct_absorption_percent": 3.2}, "ground_state": {"method": "r²SCAN", "program": "dft", "energy_above_hull_meV_per_atom": 104, "magnetic_order": "none"}, "notes_on_the_results": {"notes": ["Every transition is moved up by 0.76 eV, which makes the least direct gap 3.00 eV, as in HSE06. The band gap in HSE06 is 2.74 eV, and without phonons nothing is absorbed between the two.", "The transition across r²SCAN's least direct gap, at the zone-boundary point k = (1, 0, −0.5), is weak: its Kane energy 2|p|²/m is 0.12 eV, as a mean over polarisations. The first transition at that point whose mean Kane energy is 1 eV or more lies 2.13 eV higher.", "Some polarisation reaches 1 per μm at 3.00 eV, and at 3.61 eV all of them do, a spread of 0.61 eV. The first polarisation lies along b and the last nearly perpendicular to the ab plane, 90° apart. In between, the strongest absorption falls back to 0.59 per μm, at 3.26 eV.", "Up to 10 eV, the mean ε₂, smoothed by 0.1 eV, has peaks of 1.8 at 3.6 eV and 6.5 at 6.8 eV.", "Sunlight (AM1.5G) offers 3.7 mA/cm² above the band gap of 2.74 eV, of which a film 500 nm thick on a mirror, with no reflection at its front, absorbs 1.4 by direct transitions. With only the radiative loss of a perfect absorber with that gap, a film's efficiency would be 3.2%."]}, "run_times": {"this_property": ["HSE06 single point with band energies (24 atoms, 36 k-points, bands at 4 k-points): 53 s on 16 vCPUs (AMD EPYC).", "r²SCAN single point with independent-particle optics (24 atoms, 60 k-points, 30-point k-mesh for the optics, 210 bands, k·p interpolation between the k-points): 2.5 min on 4 vCPUs (AMD EPYC).", "r²SCAN single point with independent-particle optics (24 atoms, 60 k-points, 1 k-point for the optics, 75 empty bands): 74 s on 4 vCPUs (AMD EPYC).", "Together these used 29 vCPU-minutes."]}}